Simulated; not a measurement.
{"formula": "BiAsTeSe2", "space_group": "R3m", "property": "spin–orbit splittings at the band edges", "method": {"name": "r²SCAN with spin–orbit coupling", "program": "dft", "known_error": "In our tests on 11 semiconductors with no atom heavier than tellurium, r²SCAN's split-off energies were typically 5% under the measured ones (in Carrier and Wei, arXiv:cond-mat/0403409), while its gaps are usually too narrow, and its spin splittings have had only one test against measurement (Sakano et al., arXiv:1205.3005)."}, "notes": ["The bands, and so the gap, were made self-consistent with spin–orbit coupling, with no atom moved.", "Coordinates of k are in the reciprocal axes of the conventional cell.", "The remaining notes are on the crystal's structure and ground state.", "The ground state's two gaps alone don't show whether spin–orbit coupling has inverted the bands.", "Without spin–orbit coupling, the gap in r²SCAN+rVV10 of a compound of Pb, Bi or Po can be far wider than the real one, as it is in PbTe and Bi₂Te₃.", "With spin–orbit coupling a gap in r²SCAN+rVV10 is usually too narrow, unless the bands are inverted, so it needn't be nearer the real one than the gap without."], "caution": "Some of these results are doubtful; see the notes after them.", "values": {"r²SCAN_gap_without_the_coupling_eV": 0.49, "r²SCAN_gap_with_the_coupling_eV": 0.1, "valence_top_at": "near k = (0.01, 0.01, 0)", "conduction_bottom_at": "Γ", "valence_spin_splitting_meV": 56, "valence_spin_splitting_coefficient_α_eV_Å": 2.0, "conduction_spin_splitting_meV": 14, "conduction_spin_splitting_coefficient_α_eV_Å": 1.1}, "structure": {"cell": {"a": 4.049, "c": 29.335}, "sites": [["Bi", "3a", 0, 0, 0], ["As", "3a", 0, 0, 0.21], ["Te", "3a", 0, 0, 0.8235], ["Se", "3a", 0, 0, 0.3888], ["Se", "3a", 0, 0, 0.601]], "relaxed_in": "r²SCAN+rVV10", "starting_structure": "a calculated one, made by putting other elements into a structure from the Materials Project or the Crystallography Open Database and relaxing it with the learned potential PET-OMat"}, "ground_state": {"method": "r²SCAN+rVV10", "program": "dft", "energy_above_hull_meV_per_atom": 10, "magnetic_order": "none"}, "notes_on_the_results": {"notes": ["In so narrow a gap the coupling may have inverted the bands, which this calculation doesn't check.", "r²SCAN's gap with the coupling, 0.10 eV, is well under HSE06's with spin–orbit coupling, 0.24, which can make the spin splittings many times too large.", "Without the coupling, the conduction edge at Γ has three levels within 692 meV. With it, the second pair of levels there lies 922 meV higher than the first, and the third 1.34 eV higher. The closest fit to one threefold level has a split-off energy of 953 meV. That doesn't count as a value, since levels so far apart may be unrelated, and fit by chance.", "Without the coupling, the valence edge isn't a threefold level that lies clear of the other bands, so it gets no split-off energy.", "Spins at the valence edge: the band's two branches lie 56 meV apart. The edge lies 0.016 Å⁻¹ from Γ, where time reversal makes them meet, and 17 meV higher than the band there. Near Γ they part by 2αk, with a linear coefficient α of 2.05 eV Å across [0 0 1] and next to nothing along it. The spins circle round the point at right angles to k, in Rashba's pattern. Their component along any one axis makes up at most 50% of their squared length, with each direction of k weighted by its splitting squared. Rashba's pattern makes up 100% of the spins' squared length, with the same weights.", "Spins at the conduction edge: the band's two branches lie 14 meV apart. The edge lies 0.006 Å⁻¹ from Γ, where time reversal makes them meet, and 4.0 meV lower than the band there. Near Γ they part by 2αk, with a linear coefficient α of 1.13 eV Å across [0 0 1] and next to nothing along it. The spins circle round the point at right angles to k, in Rashba's pattern. Their component along any one axis makes up at most 50% of their squared length, with each direction of k weighted by its splitting squared. Rashba's pattern makes up 100% of the spins' squared length, with the same weights."]}, "run_times": {"this_property": ["r²SCAN single point, 2 runs (5 atoms): 9 s (100 k-points) and 13 s (338 k-points) on 4 vCPUs (AMD EPYC).", "r²SCAN single point with band energies, 2 runs (5 atoms, 200 k-points): 9 s (bands at 3 k-points) and 23 s (bands at 104 k-points) on 4 vCPUs (AMD EPYC).", "r²SCAN+SOC single point with band energies (5 atoms, 121 k-points, with a search for the band edges over many further k-points): 21 s on 16 vCPUs (AMD EPYC).", "Together these used 9.2 vCPU-minutes."]}}